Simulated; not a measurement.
{"formula": "Y3Sc2Ag3", "space_group": "Immm", "property": "optical response and colour of a metal", "method": {"name": "r²SCAN", "program": "dft", "known_error": "In our tests on 21 metals, its reflectance near 633 nm missed the measured one by 4 percentage points in the median, but by 19 to 28 in copper, TiN and AuAl₂, and in an earlier test by 38 in VN."}, "notes": ["The spectrum is that of independent particles, without local fields or spin–orbit coupling. The free electrons' damping isn't calculated, but taken as 0.1 eV. The transitions between bands are smeared by 0.1 eV, and their lifetimes, which would smooth peaks and dips, are left out.", "A reflectance is a flat surface's at normal incidence, and the colour is that of its mirror reflection in daylight. They and ε are means over polarisations. The film is free-standing and has that mean ε, and the sunlight is AM1.5G. The sphere is far smaller than the wavelength, and a value for a range is a mean over photon energy.", "r²SCAN puts the filled d bands of Ag too high, so any transitions from them begin too low, in a true metal by some tenths of an eV.", "The lowest plasmon is taken as the first energy at which ε₁ rises through zero with an ε₂ under 2, or under 5 if that zero is sharp. The strongest peak of energy loss can lie far higher. Over 8 eV ε₁ often grazes zero, so the plasmon can be many eV wide, and another zero could have counted. Its energy hasn't been tested against measurement."], "values": {"unscreened_plasma_energy_of_free_electrons_eV": 3.22, "least_unscreened_plasma_energy_over_polarisations_eV": 2.59, "polarisation_of_plasmon_and_onset": "along a", "lowest_plasmon_eV": 11.64, "interband_onset_eV": null, "reflectance_percent": {"450 nm": 46, "550 nm": 49, "633 nm": 55, "650 nm": 54}, "permittivity_at_633_nm": {"ε1": -4.6, "ε2": 12}, "interband_ε2": {"0.5 eV": 68, "0.75 eV": 52, "1 eV": 35, "1.25 eV": 21, "1.5 eV": 13, "2 eV": 11, "3 eV": 6.5, "5 eV": 4.7}, "plasmonic_quality_−ε1/ε2_at_633_nm": 0.39, "colour_CIELAB": {"L*": 76, "a*": 4, "b*": 5, "C*": 6}, "sunlight_absorbed_by_an_opaque_piece_percent": 41, "daylight_through_a_10_nm_film_percent": 40, "width_of_hyperbolic_range_eV": 0.0, "absorption_of_a_small_sphere_in_water_um2_per_um3": {"400 to 700 nm": 29, "700 to 1350 nm": 7.3}, "mean_interband_ε2_from_800_to_2500_nm": 36}, "structure": {"cell": {"a": 3.571, "b": 5.129, "c": 21.085}, "sites": [["Y", "2a", 0, 0, 0], ["Y", "4j", 0.5, 0, 0.3771], ["Sc", "4i", 0, 0, 0.2326], ["Ag", "2c", 0.5, 0.5, 0], ["Ag", "4j", 0.5, 0, 0.1241]], "relaxed_in": "r²SCAN", "starting_structure": "a calculated one from the Alexandria database"}, "ground_state": {"method": "r²SCAN", "program": "dft", "energy_above_hull_meV_per_atom": 23, "magnetic_order": "none"}, "notes_on_the_results": {"notes": ["The free electrons' plasma energy is 3.22 eV (3.7 along a, 3.2 along b and 2.6 along c). The plasmon is given for light polarised along a, where the crystal conducts best. That polarisation's ε₁ first rises through zero at 3.20 eV, but with an ε₂ of 6.3 that is too damped to count as a plasmon. The lowest zero that is sharp, or has little loss, is the plasmon at 11.64 eV.", "Up to 8 eV, the mean ε₂ of the transitions between bands has a local peak of 6.1 at 6.8 eV. For light polarised along a, the ε₂ of the transitions between bands is already over 1 at 0.3 eV, the lowest energy that is looked at, so no onset is given. A clear window, in which it stays under 1 just above the plasmon, is looked for only where the plasmon lies under 5 eV.", "At 633 nm, depending on the polarisation, it reflects 54% along a, 56% along b and 54% along c, a contrast of 2 points.", "The absorption of a small sphere of it in water has no strong, clear peak between 0.5 and 5 eV, but rises to 69 μm² per μm³ by 5 eV. The sphere's plasmon needs ε₁ near −3.5 and a small ε₂.", "From 3.20 eV to 4.07 eV, ε₁ is negative for one polarisation and positive for another, and that is the widest of several such stretches. But to count as hyperbolic it has to be larger in size than ε₂ in both, and no such range is 0.05 eV wide. Within that stretch it comes nearest at 3.88 eV, where ε is 1.3 + 7.0i along a, −0.65 + 6.0i along b and 0.54 + 6.1i along c."]}, "run_times": {"this_property": ["r²SCAN single point with independent-particle optics (8 atoms, 288 k-points, 138 bands, k·p interpolation between the k-points): 97 s on 4 vCPUs (AMD EPYC)."]}}